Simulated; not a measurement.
{"formula": "SrTiO3", "space_group": "P2_1/m", "property": "band gap", "method": {"name": "HSE06, without phonons or spin–orbit coupling, but for the values that name the coupling", "program": "dft"}, "notes": ["HSE06's band edges were sought on its k-mesh, at points where the ground state's bands lie at or near their edges, and where its own levels pointed to a narrower gap. So a place that symmetry doesn't fix is usually taken from those bands, and is only rough.", "Coordinates of k are in the reciprocal axes of the conventional cell."], "caution": "The crystal's structure or ground state is in some doubt; see the notes after the results.", "structure": {"cell": {"a": 5.807, "b": 3.863, "c": 7.85, "beta": 111.88}, "sites": [["Sr", "2e", 0.0531, 0.25, 0.3073], ["Ti", "2e", 0.4811, 0.25, 0.8385], ["O", "2e", 0.1928, 0.25, 0.6422], ["O", "2e", 0.5648, 0.25, 0.1097], ["O", "2e", 0.7456, 0.25, 0.7814]], "relaxed_in": "r²SCAN", "starting_structure": "a calculated one from the Open Quantum Materials Database"}, "values": {"band_gap_eV": 5.79, "gap_type": "indirect", "valence_top_at": "near k = (0.48, 0.34, 0.01)", "conduction_bottom_at": "Γ", "least_direct_gap_eV": 5.94, "least_direct_gap_at": "near k = (0.41, 0.33, 0.07)", "band_gap_with_spin_orbit_eV": 5.79}, "measured": ["Measured on SrTiO3 (perovskite): band gap 3.2 eV (indirect, approximate).", "Measured on SrTiO3 (perovskite): band gap 3.2 eV (approximate value).", "Measured on SrTiO3 (perovskite, Pm-3m): band gap 3.3 eV.", "Measured on SrTiO3 (perovskite, Pm-3m): smallest direct gap 3.75 eV (ellipsometry).", "Measured on SrTiO3 (cubic perovskite): smallest direct gap 3.75 eV (Γ-Γ)."], "ground_state": {"method": "r²SCAN", "program": "dft", "energy_above_hull_meV_per_atom": 82, "band_gap_eV": 4.49, "magnetic_order": "none"}, "notes_on_the_results": {"notes": ["Spin–orbit coupling doesn't change the gap in r²SCAN on this structure, and so is taken not to change HSE06's.", "The remaining notes are on the crystal's structure and ground state.", "The crystal lies 82 meV per atom above another structure of this formula, one from the Materials Project in space group I4/mcm."], "on_the_method": {"known_error": "In our tests on 35 oxides of early transition metals to which it gave over 4 eV, HSE06's gap was always wider than the measured one, mostly an edge of absorption, by 1.0 eV on average."}}, "run_times": {"this_property": ["HSE06 single point with band energies (10 atoms, 36 k-points, bands at 8 k-points): 13 s on 16 vCPUs (AMD EPYC).", "r²SCAN+SOC single point with band energies (10 atoms, 60 k-points, with a search for the band edges over many further k-points): 7 s on 16 vCPUs (AMD EPYC).", "Together these used 5.3 vCPU-minutes.", "Of these, the runs added for a study of the band edges with spin–orbit coupling (methods run: r²SCAN+SOC) used 1.9 vCPU-minutes.", "A calculation may also rest on runs that weren't added for it."]}}